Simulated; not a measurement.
{"formula": "TbS", "space_group": "Fm-3m", "property": "relaxed structure and formation energy", "method": {"name": "r²SCAN", "program": "our DFT code", "known_error": "On compounds of trivalent lanthanides with 4f in the core in our tests, it missed measured volumes by 1.5% and five formation enthalpies by 0.1 eV per atom on average."}, "notes": ["A learned potential took the relaxation's first steps, and DFT finished it. No distortion of lower symmetry was looked for, except any that an order of spins or orbitals brings, so the crystal may be unstable against one.", "The hull is built from a list of measured and predicted phases of these elements, in the same method. Most of those were relaxed by a learned potential and then loosely by DFT, which in a few left the potential's cell as it was.", "The states at the Fermi level are averaged over about 0.1 eV.", "Tb is calculated as trivalent, with its 4f electrons held in the core, so their moment and levels are left out. Its PAW file is pslibrary's, regenerated with an added f projector that was set by agreement with VASP."], "values": {"formation_energy_eV_per_atom": -2.289, "energy_above_hull_meV_per_atom": 0, "band_gap_eV": 0.0, "states_at_fermi_level_per_eV_per_atom": 0.42, "unenhanced_sommerfeld_coefficient_mJ_per_K2_per_mol_of_atoms": 1.0, "density_g_per_cm3": 7.47, "volume_Å3_per_atom": 21.23, "magnetic_order_without_4f_moments": "none", "dimensions_of_bonding": 3, "is_polar": false, "nearest_neighbours_Å": {"Tb–S": 2.77}, "neighbours": {"Tb": "6 S at 2.77 Å [TbS₆ octahedron]", "S": "6 Tb at 2.77 Å"}, "shortest_distances_of_other_pairs_Å": {"Tb–Tb": 3.92}, "lowest_mixture_of_other_formulas": [{"formula": "Tb7S8", "space_group": "Fm-3m", "share_of_atoms": 0.577, "formation_energy_eV_per_atom": -2.358, "structure_is_by_analogy": true}, {"formula": "Tb6S5", "space_group": "C2/m", "share_of_atoms": 0.423, "formation_energy_eV_per_atom": -2.086, "structure_is_from": "Alexandria"}], "energy_above_that_mixture_meV_per_atom": -46}, "measured": ["Measured at an unlisted temperature: a = 5.516 Å (Wyckoff, Crystal Structures, volume 1, 1963; COD 9008737). The relaxed volume is 1.2% larger.", "Measured: density 7.56 g/cm³ (NaCl type).", "Measured: volume 20.98 Å³/atom (diffraction)."], "structure": {"cell": {"a": 5.538}, "sites": [["Tb", "4a", 0, 0, 0], ["S", "4b", 0.5, 0.5, 0.5]], "relaxed_in": "r²SCAN", "before_relaxation": {"source": "a measured one from the Crystallography Open Database", "space_group": "Fm-3m", "cell": {"a": 5.516}, "sites": [["Tb", "4a", 0, 0, 0], ["S", "4b", 0.5, 0.5, 0.5]]}}, "notes_on_the_results": {"notes": ["The formation energy is relative to hcp Tb (with weak ferromagnetic 5d moments in r²SCAN; another order or stacking of that metal may lie slightly lower) and orthorhombic S₈.", "Learned potentials relaxed some other structures of this formula and put them higher, and DFT didn't calculate them. The nearest is in space group P-6m2, and is estimated to lie about 130 meV per atom higher.", "The relaxed crystal is itself among the listed phases, one from the Materials Project, and the Materials Project or the COD lists a sample in its space group.", "Formation energies here have false steps from one lanthanide to the next. The energy above the hull mostly cancels these steps. These calculations overstate the lanthanides' contraction. In our r²SCAN tests against measured cells, insulators' volumes were typically 2% too large with Pr or Nd and 1 to 2% too small with Dy to Tm, against 0.5% too large with Y, La or Lu.", "No lower state came from starting with parallel spins.", "In r²SCAN the crystal came out without moments, but a metal with much Tb can have a lower state with weak 5d moments, as the element has. Its formation energy, and any height above the hull, would then be slightly too high."]}, "run_times": {"relaxation_and_ground_state": ["Our DFT code, r²SCAN single point, 4 runs (2 atoms): from 3 s (6×6×6 k-mesh, spin-polarised) to 6 s (11×11×11 k-mesh, spin-polarised, light settings) on 4 vCPUs (AMD EPYC), summing to 16 s.", "Our DFT code, r²SCAN relaxation, 2 runs (2 atoms): 5 s (17×17×17 k-mesh, 2 steps) and 10 s (13×13×13 k-mesh, 5 steps) on 4 vCPUs.", "Our DFT code, r²SCAN single point with band energies (2 atoms, 1,024 k-points, bands at 177 k-points): 4 s on 4 vCPUs (AMD EPYC).", "Together these used 2.3 vCPU-minutes."]}}